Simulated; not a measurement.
{"material": "Ni₃B on AlGaSb₂(110)", "family": "metallic compounds on III–V and II–VI semiconductors", "design": {"semiconductor": "AlGaSb2", "face": "(110)", "contact": "Ni3B"}, "name": "Ni₃B on AlGaSb₂(110)", "semiconductor": "AlGaSb2", "semiconductor_face": "(110)", "contact": "Ni3B", "contact_structure": "relaxed from COD 8102955", "contact_space_group": "Pnma", "spin": "none, so any magnetic order is left out", "terminating_element": null, "segregated_element": null, "method": "Periodic cells of alternating semiconductor and contact, each with two interfaces and its own orientation of the contact, which takes the strain. The learned potential PET-MAD chose each cell's endings and arrangement. Our DFT code then relaxed all but the semiconductor's middle in r²SCAN (PAW, 480 eV). A barrier joins r²SCAN's Fermi level to the bulk's HSE06 band edges through the electrostatic potential in that middle, with spin–orbit coupling in the valence edge. It and the interface energy are means of the cell's two interfaces. The interface energy is against the bulk semiconductor and the strained contact, whose strain energy is the learned potential's, at the chemical potentials given, which are in the middle of any range that is left free, and against the pure element for any added atoms. That with no reservoir has each cell at the potentials that favour it least, of those that the two crystals allow with the difference between the two mixed elements held as given. A relaxation has settled once its forces are under 0.12 eV/Å and the next step promises under 0.03 eV, or once they are under 0.35 eV/Å and two steps have gained under 0.03 eV.", "check_against_measurements": {"summary": "This method failed its comparison with measurements on such contacts. Against 47 published barriers of cleanly laid contacts on III–V crystals, nearly all pure metals and two on an antimony-covered face, it was 0.30 eV off (root mean square), and 0.19 eV too low on average. The difference between two contacts on one crystal was 0.22 eV off, which is worse than the 0.17 eV of predicting none, though the difference between two semiconductors under one metal did beat that. These compounds, the ordered alloys and interface energies are unchecked. So these values are this method's, and aren't known to be a real contact's.", "properties": {}}, "notes": ["every interface is clean and at 0 K; the search lets the outer 3 to 4 Å of each crystal mix, which for a reactive metal can take up most or all of the contact, as that may be only 11 Å thick", "the search is short and can miss the lowest arrangement, and the barriers have no image lowering or band bending", "the k-mesh is shifted to leave out the zone's centre, so states at a band's very edge aren't sampled; a negative barrier means that the Fermi level lies in the band, and its size is rough", "VASP supplied the band edges' small steps from the k-mesh to the true extrema, and the spin–orbit shift", "the two mixed elements' chemical potentials differ as the energies of formation of AlSb and GaSb do, or as nearly as the contact allows", "AlGaSb₂ is an ordered crystal, which stands for the alloy with equal parts", "a parent compound's calculated gap is 0.2 to 0.4 eV too narrow, so this crystal's is probably narrower than the real alloy's"], "caution": "Some of these results are doubtful; see the notes after them.", "electron_barrier_eV": 0.39, "hole_barrier_eV": 0.45, "hse06_band_gap_eV": 0.85, "interface_energy_J_per_m2": 0.74, "interface_energy_with_no_reservoir_J_per_m2": 0.87, "values_are": "means over the cells", "cells_without_a_result": 0, "barrier_standard_error_eV": 0.08, "barrier_standard_error_is": "from the 0.14 eV by which such a contact's cells usually scatter", "chemical_potentials_against_the_elements_eV": {"Al": -0.3, "Ga": -0.23, "Sb": -0.23, "Ni": -0.16, "B": -0.48}, "cells": [{"contact_face": "(011)", "contact_strains_percent": [3.8, -4.2], "area_angstrom2": 80.4, "formula": "Al24B24Ga18Ni81Sb39", "electron_barrier_eV": 0.4, "hole_barrier_eV": 0.44, "interface_energy_J_per_m2": 0.77, "rough_electron_barriers_at_the_semiconductors_upper_and_lower_faces_from_the_field_in_its_middle_eV": [0.31, 0.5], "k_mesh": [4, 4, 1], "largest_force_eV_per_angstrom": 0.035, "relaxation_settled": true, "thickest_mixed_layer_angstrom": 1.2, "contact_atoms": 105, "contact_atoms_over_3.6_angstrom_from_the_semiconductors": 62, "structure_from_the_learned_potential": {"lattice_angstrom": [[4.358, 6.152, 0.0], [-8.716, 6.152, 0.0], [-4.258, 0.142, 40.478]], "species": ["B", "B", "B", "B", "Ni", "Ni", "Ni", "Ni", "Ni", "Ni", "Ni", "Ni", "B", "B", "B", "B", "Ni", "Ni", "Ni", "Ni", "Ni", "Ni", "Ni", "Ni", "Ni", "Ni", "Ni", "Ni", "Ni", "Ni", "Ni", "Ni", "Al", "Al", "Sb", "Sb", "Al", "Al", "Al", "Sb", "Sb", "Sb", "Ga", "Ga", "Sb", "Ga", "Al", "Sb", "Al", "Sb", "Al", "Sb", "Sb", "Ga", "Sb", "Sb", "Ga", "Ga", "Sb", "Al", "Sb", "Al", "Sb", "Al", "Ga", "Sb", "Ga", "Sb", "Ga", "Sb", "Sb", "Al", "Sb", "Al", "Sb", "Al", "Ga", "Sb", "Ga", "Sb", "Ga", "Sb", "Sb", "Al", "Sb", "Al", "Sb", "Al", "Ga", "Sb", "Ga", "Sb", "Ga", "Sb", "Sb", "Sb", "Al", "Sb", "Al", "Al", "Ga", "Ga", "Ga", "Sb", "Sb", "Sb", "Ni", "Sb", "Sb", "Sb", "Al", "Al", "Al", "Al", "Ni", "Ni", "Ni", "Ni", "Ni", "Ni", "Ni", "Ni", "Ni", "B", "B", "B", "Ni", "Ni", "Ni", "B", "Ni", "Ni", "Ni", "Ni", "B", "B", "B", "B", "Ni", "Ni", "Ni", "Ni", "Ni", "Ni", "Ni", "Ni", "Ni", "Ni", "Ni", "Ni", "Ni", "Ni", "Ni", "Ni", "B", "B", "B", "B", "Ni", "Ni", "Ni", "Ni", "Ni", "Ni", "Ni", "Ni", "B", "B", "B", "B", "Ni", "Ni", "Ni", "Ni", "Ni", "Ni", "Ni", "Ni", "Ni", "Ni", "Ni", "Ni", "Ni", "Ni", "Ni", "Ni"], "cartesian_positions_angstrom": [[-0.79, 5.474, -18.983], [-5.162, 8.557, -18.988], [-6.232, 4.696, -18.963], [-1.873, 1.612, -18.95], [-5.325, 6.576, -18.617], [0.648, 6.974, -18.601], [-3.692, 10.056, -18.605], [-0.968, 3.501, -18.569], [-4.479, 4.385, -17.948], [-1.668, 6.998, -17.937], [-0.123, 1.332, -17.921], [2.697, 3.943, -17.925], [-3.507, 6.24, -17.685], [-0.233, 8.547, -17.631], [0.851, 3.212, -17.625], [-4.621, 11.642, -17.628], [-4.074, 8.134, -17.313], [-7.003, 5.596, -17.259], [-2.617, 2.48, -17.225], [0.194, 5.083, -17.211], [2.316, 6.241, -16.897], [-1.974, 9.246, -16.769], [-6.612, 7.948, -16.731], [-2.303, 4.854, -16.659], [-4.78, 6.076, -16.138], [-4.316, 10.312, -16.107], [-0.022, 7.291, -16.022], [-0.403, 2.969, -16.02], [-2.583, 7.039, -15.702], [-4.18, 3.549, -15.688], [-0.021, 0.485, -15.647], [1.834, 4.016, -15.627], [-4.725, 8.213, -15.071], [-2.265, 1.852, -14.943], [-6.57, 4.952, -14.841], [-0.382, 5.179, -14.651], [1.167, 2.079, -14.453], [-1.309, 8.451, -14.354], [-3.447, 5.276, -14.326], [3.367, 5.011, -14.0], [-2.235, 1.652, -12.115], [-6.491, 7.544, -12.056], [-4.164, 6.046, -12.053], [-0.031, 6.214, -11.961], [-2.139, 7.844, -11.89], [4.244, 6.225, -11.716], [-6.548, 9.16, -9.895], [0.006, 4.567, -9.875], [-2.219, 3.101, -9.856], [-4.311, 4.72, -9.754], [-2.099, 9.332, -9.726], [-4.385, 10.703, -9.705], [2.17, 7.706, -7.668], [0.02, 6.119, -7.659], [-6.56, 7.7, -7.652], [-2.139, 7.7, -7.622], [4.334, 6.163, -7.594], [-4.347, 6.217, -7.573], [-4.358, 4.62, -5.448], [-2.179, 9.228, -5.448], [-4.358, 10.772, -5.448], [2.179, 3.076, -5.448], [0.0, 4.62, -5.448], [-2.179, 3.076, -5.448], [-4.358, 6.152, -3.269], [-2.179, 7.684, -3.269], [4.358, 6.152, -3.269], [-6.537, 7.684, -3.269], [0.0, 6.152, -3.269], [2.179, 7.684, -3.269], [-4.358, 4.62, -1.09], [-2.179, 9.228, -1.09], [-4.358, 10.772, -1.09], [2.179, 3.076, -1.09], [0.0, 4.62, -1.09], [-2.179, 3.076, -1.09], [-4.358, 6.152, 1.09], [-2.179, 7.684, 1.09], [4.358, 6.152, 1.09], [-6.537, 7.684, 1.09], [0.0, 6.152, 1.09], [2.179, 7.684, 1.09], [-4.358, 4.62, 3.269], [-2.179, 9.228, 3.269], [-4.358, 10.772, 3.269], [2.179, 3.076, 3.269], [0.0, 4.62, 3.269], [-2.179, 3.076, 3.269], [-4.358, 6.152, 5.448], [-2.179, 7.684, 5.448], [4.358, 6.152, 5.448], [-6.537, 7.684, 5.448], [0.0, 6.152, 5.448], [2.179, 7.684, 5.448], [0.001, 4.546, 7.555], [-4.388, 4.532, 7.591], [-2.222, 9.219, 7.605], [-4.351, 10.803, 7.626], [-6.494, 9.231, 7.629], [-2.193, 3.032, 7.69], [0.156, 6.193, 9.55], [-4.492, 6.079, 9.711], [0.054, 0.114, 9.725], [-2.298, 7.59, 9.748], [-6.493, 7.821, 9.895], [-2.131, 1.623, 9.989], [-0.668, 7.059, 11.616], [0.661, 4.697, 11.836], [-3.626, 11.078, 11.943], [-4.86, 4.646, 12.082], [-2.797, 8.238, 12.337], [-6.224, 8.464, 12.6], [1.683, 7.826, 12.763], [-2.049, 5.594, 12.846], [-0.699, 8.642, 13.519], [-4.619, 6.819, 13.535], [-0.607, 3.682, 13.649], [-4.321, 9.336, 13.748], [3.639, 5.526, 13.788], [-7.225, 6.644, 13.788], [0.099, 6.238, 13.817], [-3.032, 3.746, 13.907], [1.746, 4.194, 14.256], [0.845, 2.288, 14.36], [-2.408, 9.373, 14.481], [1.928, 6.27, 14.539], [-2.485, 7.362, 14.603], [-5.319, 4.741, 14.608], [-1.008, 1.588, 14.603], [-3.448, 5.526, 14.657], [-6.029, 8.275, 15.16], [1.035, 7.933, 15.265], [-1.614, 5.206, 15.296], [-3.278, 10.936, 15.293], [-5.173, 10.16, 15.483], [-6.202, 6.287, 15.595], [-1.809, 3.218, 15.605], [-0.74, 7.067, 15.67], [0.175, 3.296, 15.952], [-1.287, 8.959, 16.02], [-4.272, 6.453, 16.079], [3.032, 5.83, 16.075], [0.612, 5.696, 16.237], [-3.834, 8.804, 16.258], [-7.921, 7.069, 16.25], [-3.534, 4.034, 16.334], [-1.994, 6.737, 17.228], [2.389, 3.674, 17.139], [-6.076, 5.037, 17.212], [-1.727, 1.944, 17.188], [-4.153, 10.927, 17.554], [0.188, 7.86, 17.552], [-5.809, 7.489, 17.525], [-1.342, 4.334, 17.544], [-3.782, 7.52, 17.889], [0.639, 4.432, 17.855], [-4.781, 3.608, 17.902], [-0.418, 0.532, 17.877], [-3.859, 5.517, 18.279], [0.519, 2.435, 18.213], [-2.294, 9.019, 18.234], [2.083, 5.931, 18.264], [-7.397, 6.4, 18.902], [-3.023, 3.33, 18.909], [-4.624, 9.057, 18.91], [-0.244, 5.97, 18.904], [-6.463, 8.305, 19.266], [-2.094, 5.232, 19.252], [-3.119, 10.569, 19.272], [1.236, 7.496, 19.263], [-5.491, 4.46, 19.629], [-1.139, 1.417, 19.599], [-2.702, 7.125, 19.621], [1.659, 4.034, 19.606], [-5.165, 6.891, 19.934], [-0.794, 3.82, 19.946], [-4.891, 11.319, 19.953], [-0.531, 8.242, 19.957], [-3.302, 4.833, 20.859], [1.044, 1.751, 20.808], [-3.092, 9.287, 20.832], [1.271, 6.221, 20.825], [-5.572, 9.084, 21.178], [-1.189, 6.016, 21.156], [-7.025, 5.502, 21.164], [-2.68, 2.444, 21.185]]}, "structure_relaxed_in_r2scan": {"lattice_angstrom": [[4.358, 6.152, 0.0], [-8.716, 6.152, 0.0], [-4.244, 0.159, 40.454]], "species": ["B", "B", "B", "B", "Ni", "Ni", "Ni", "Ni", "Ni", "Ni", "Ni", "Ni", "B", "B", "B", "B", "Ni", "Ni", "Ni", "Ni", "Ni", "Ni", "Ni", "Ni", "Ni", "Ni", "Ni", "Ni", "Ni", "Ni", "Ni", "Ni", "Al", "Al", "Sb", "Sb", "Al", "Al", "Al", "Sb", "Sb", "Sb", "Ga", "Ga", "Sb", "Ga", "Al", "Sb", "Al", "Sb", "Al", "Sb", "Sb", "Ga", "Sb", "Sb", "Ga", "Ga", "Sb", "Al", "Sb", "Al", "Sb", "Al", "Ga", "Sb", "Ga", "Sb", "Ga", "Sb", "Sb", "Al", "Sb", "Al", "Sb", "Al", "Ga", "Sb", "Ga", "Sb", "Ga", "Sb", "Sb", "Al", "Sb", "Al", "Sb", "Al", "Ga", "Sb", "Ga", "Sb", "Ga", "Sb", "Sb", "Sb", "Al", "Sb", "Al", "Al", "Ga", "Ga", "Ga", "Sb", "Sb", "Sb", "Ni", "Sb", "Sb", "Sb", "Al", "Al", "Al", "Al", "Ni", "Ni", "Ni", "Ni", "Ni", "Ni", "Ni", "Ni", "Ni", "B", "B", "B", "Ni", "Ni", "Ni", "B", "Ni", "Ni", "Ni", "Ni", "B", "B", "B", "B", "Ni", "Ni", "Ni", "Ni", "Ni", "Ni", "Ni", "Ni", "Ni", "Ni", "Ni", "Ni", "Ni", "Ni", "Ni", "Ni", "B", "B", "B", "B", "Ni", "Ni", "Ni", "Ni", "Ni", "Ni", "Ni", "Ni", "B", "B", "B", "B", "Ni", "Ni", "Ni", "Ni", "Ni", "Ni", "Ni", "Ni", "Ni", "Ni", "Ni", "Ni", "Ni", "Ni", "Ni", "Ni"], "cartesian_positions_angstrom": [[-0.793, 5.469, -18.966], [-5.164, 8.551, -18.976], [-6.248, 4.691, -18.944], [-1.88, 1.603, -18.93], [-5.323, 6.578, -18.602], [0.633, 6.985, -18.599], [-3.706, 10.07, -18.596], [-0.954, 3.498, -18.564], [-4.495, 4.395, -17.943], [-1.666, 6.994, -17.918], [-0.128, 1.344, -17.911], [2.697, 3.934, -17.922], [-3.51, 6.252, -17.67], [-0.226, 8.551, -17.63], [0.851, 3.228, -17.598], [-4.619, 11.655, -17.613], [-4.078, 8.145, -17.309], [-7.002, 5.604, -17.251], [-2.605, 2.48, -17.224], [0.181, 5.109, -17.205], [2.309, 6.241, -16.92], [-1.977, 9.266, -16.789], [-6.593, 7.949, -16.74], [-2.3, 4.861, -16.691], [-4.787, 6.071, -16.123], [-4.359, 10.325, -16.099], [-0.031, 7.305, -16.005], [-0.406, 2.978, -16.006], [-2.596, 7.063, -15.696], [-4.157, 3.548, -15.707], [-0.033, 0.494, -15.642], [1.804, 4.045, -15.641], [-4.722, 8.218, -15.06], [-2.258, 1.834, -14.936], [-6.601, 4.962, -14.84], [-0.419, 5.194, -14.651], [1.19, 2.092, -14.462], [-1.319, 8.495, -14.362], [-3.427, 5.258, -14.324], [3.341, 5.003, -13.989], [-2.232, 1.638, -12.113], [-6.483, 7.538, -12.06], [-4.161, 6.021, -12.05], [-0.013, 6.184, -11.967], [-2.125, 7.816, -11.908], [4.264, 6.213, -11.73], [-6.543, 9.152, -9.885], [0.009, 4.562, -9.859], [-2.22, 3.089, -9.845], [-4.311, 4.716, -9.745], [-2.1, 9.321, -9.739], [-4.382, 10.703, -9.703], [2.174, 7.688, -7.656], [0.016, 6.117, -7.66], [-6.551, 7.683, -7.642], [-2.14, 7.694, -7.621], [4.342, 6.155, -7.597], [-4.34, 6.207, -7.578], [-4.358, 4.62, -5.448], [-2.179, 9.228, -5.448], [-4.358, 10.772, -5.448], [2.179, 3.076, -5.448], [0.0, 4.62, -5.448], [-2.179, 3.076, -5.448], [-4.358, 6.152, -3.269], [-2.179, 7.684, -3.269], [4.358, 6.152, -3.269], [-6.537, 7.684, -3.269], [0.0, 6.152, -3.269], [2.179, 7.684, -3.269], [-4.358, 4.62, -1.09], [-2.179, 9.228, -1.09], [-4.358, 10.772, -1.09], [2.179, 3.076, -1.09], [0.0, 4.62, -1.09], [-2.179, 3.076, -1.09], [-4.358, 6.152, 1.09], [-2.179, 7.684, 1.09], [4.358, 6.152, 1.09], [-6.537, 7.684, 1.09], [0.0, 6.152, 1.09], [2.179, 7.684, 1.09], [-4.358, 4.62, 3.269], [-2.179, 9.228, 3.269], [-4.358, 10.772, 3.269], [2.179, 3.076, 3.269], [0.0, 4.62, 3.269], [-2.179, 3.076, 3.269], [-4.358, 6.152, 5.448], [-2.179, 7.684, 5.448], [4.358, 6.152, 5.448], [-6.537, 7.684, 5.448], [0.0, 6.152, 5.448], [2.179, 7.684, 5.448], [0.002, 4.551, 7.552], [-4.387, 4.547, 7.578], [-2.216, 9.217, 7.614], [-4.354, 10.802, 7.617], [-6.497, 9.219, 7.647], [-2.196, 3.036, 7.694], [0.114, 6.188, 9.551], [-4.508, 6.055, 9.723], [0.017, 0.072, 9.746], [-2.323, 7.576, 9.738], [-6.526, 7.789, 9.91], [-2.151, 1.607, 9.988], [-0.681, 7.048, 11.605], [0.695, 4.702, 11.841], [-3.588, 11.067, 11.954], [-4.843, 4.672, 12.1], [-2.795, 8.23, 12.324], [-6.246, 8.474, 12.596], [1.696, 7.856, 12.761], [-2.044, 5.573, 12.836], [-0.702, 8.65, 13.509], [-4.638, 6.834, 13.544], [-0.614, 3.671, 13.632], [-4.307, 9.319, 13.744], [3.661, 5.522, 13.805], [-7.225, 6.647, 13.798], [0.088, 6.246, 13.811], [-3.053, 3.753, 13.911], [1.756, 4.199, 14.246], [0.841, 2.305, 14.344], [-2.399, 9.382, 14.468], [1.926, 6.266, 14.512], [-2.479, 7.364, 14.594], [-5.311, 4.749, 14.629], [-1.007, 1.587, 14.59], [-3.445, 5.538, 14.663], [-6.04, 8.286, 15.167], [1.047, 7.926, 15.271], [-1.605, 5.203, 15.287], [-3.274, 10.924, 15.302], [-5.172, 10.162, 15.47], [-6.212, 6.29, 15.594], [-1.809, 3.219, 15.591], [-0.734, 7.07, 15.651], [0.175, 3.3, 15.949], [-1.284, 8.962, 16.017], [-4.281, 6.469, 16.08], [3.02, 5.833, 16.072], [0.614, 5.686, 16.239], [-3.828, 8.791, 16.26], [-7.941, 7.074, 16.244], [-3.537, 4.046, 16.332], [-1.988, 6.731, 17.213], [2.401, 3.67, 17.146], [-6.087, 5.053, 17.212], [-1.734, 1.954, 17.186], [-4.161, 10.942, 17.548], [0.176, 7.87, 17.543], [-5.809, 7.485, 17.526], [-1.329, 4.328, 17.535], [-3.782, 7.52, 17.898], [0.645, 4.435, 17.862], [-4.782, 3.617, 17.902], [-0.419, 0.539, 17.884], [-3.854, 5.524, 18.278], [0.527, 2.441, 18.21], [-2.289, 9.031, 18.227], [2.091, 5.939, 18.265], [-7.401, 6.41, 18.91], [-3.021, 3.339, 18.899], [-4.615, 9.062, 18.903], [-0.238, 5.978, 18.894], [-6.457, 8.307, 19.258], [-2.088, 5.24, 19.228], [-3.125, 10.575, 19.256], [1.235, 7.506, 19.244], [-5.5, 4.473, 19.622], [-1.144, 1.434, 19.596], [-2.687, 7.13, 19.611], [1.67, 4.035, 19.601], [-5.148, 6.897, 19.919], [-0.789, 3.83, 19.936], [-4.896, 11.335, 19.947], [-0.532, 8.262, 19.948], [-3.287, 4.852, 20.845], [1.06, 1.764, 20.807], [-3.086, 9.307, 20.828], [1.276, 6.246, 20.818], [-5.556, 9.098, 21.171], [-1.176, 6.031, 21.144], [-7.019, 5.521, 21.165], [-2.681, 2.465, 21.175]]}}, {"contact_face": "(100)", "contact_strains_percent": [0.4, -6.2], "area_angstrom2": 53.6, "formula": "Al14B20Ga12Ni65Sb26", "electron_barrier_eV": 0.35, "hole_barrier_eV": 0.49, "interface_energy_J_per_m2": 0.56, "k_mesh": [4, 4, 1], "largest_force_eV_per_angstrom": 0.049, "relaxation_settled": true, "thickest_mixed_layer_angstrom": 1.0, "contact_atoms": 85, "contact_atoms_over_3.6_angstrom_from_the_semiconductors": 44, "structure_from_the_learned_potential": {"lattice_angstrom": [[4.358, 6.152, 0.0], [-4.358, 6.152, 0.0], [1.929, 3.019, 41.781]], "species": ["Ni", "Ni", "Ni", "Ni", "B", "B", "Ni", "Ni", "Ni", "Ni", "Ni", "Ni", "Ni", "Ni", "B", "B", "Ni", "Ni", "Al", "Al", "Ni", "Ni", "Sb", "Sb", "Sb", "Sb", "Ga", "Ga", "Al", "Al", "Sb", "Sb", "Sb", "Sb", "Ga", "Ga", "Sb", "Al", "Sb", "Al", "Ga", "Sb", "Ga", "Sb", "Sb", "Al", "Sb", "Al", "Ga", "Sb", "Ga", "Sb", "Sb", "Al", "Sb", "Al", "Ga", "Sb", "Ga", "Sb", "Sb", "Sb", "Al", "Al", "Ga", "Ga", "Sb", "Sb", "Sb", "Sb", "Ni", "Ni", "Ni", "Al", "Al", "Ni", "Ni", "B", "B", "Ni", "Ni", "Ni", "Ni", "Ni", "Ni", "Ni", "Ni", "B", "B", "Ni", "Ni", "Ni", "Ni", "B", "B", "Ni", "Ni", "Ni", "Ni", "Ni", "Ni", "Ni", "Ni", "B", "B", "Ni", "Ni", "Ni", "Ni", "B", "B", "Ni", "Ni", "Ni", "Ni", "Ni", "Ni", "Ni", "Ni", "B", "B", "Ni", "Ni", "Ni", "Ni", "B", "B", "Ni", "Ni", "Ni", "Ni", "Ni", "Ni", "Ni", "Ni", "B", "B"], "cartesian_positions_angstrom": [[3.181, 4.608, -18.033], [-1.121, 4.612, -18.003], [-0.131, 7.686, -17.754], [-0.106, 1.541, -17.729], [-3.111, 4.616, -17.268], [1.222, 4.615, -17.208], [-2.184, 6.503, -17.01], [2.185, 8.87, -17.004], [2.151, 6.505, -16.961], [-2.213, 8.883, -16.908], [0.004, 9.534, -16.14], [-0.019, 11.96, -16.114], [-0.048, 5.872, -16.054], [-0.048, 3.364, -16.027], [-0.952, 7.668, -15.901], [-0.966, 1.532, -15.905], [-2.189, 4.618, -15.407], [2.1, 4.669, -15.323], [-3.227, 7.593, -15.048], [1.171, 7.732, -15.035], [-1.334, 8.702, -14.278], [3.232, 6.773, -14.157], [-0.064, 4.625, -13.912], [0.155, 10.685, -13.873], [2.038, 7.762, -12.162], [-2.09, 7.763, -12.088], [0.001, 0.219, -11.863], [-0.022, 6.158, -11.695], [2.162, 9.262, -9.891], [-2.123, 9.246, -9.852], [0.008, 10.839, -9.794], [0.019, 4.541, -9.667], [2.167, 7.716, -7.685], [-2.164, 7.713, -7.655], [0.003, 0.039, -7.6], [-0.001, 6.178, -7.575], [0.0, 10.772, -5.448], [2.179, 3.076, -5.448], [0.0, 4.62, -5.448], [-2.179, 3.076, -5.448], [4.358, 6.152, -3.269], [-2.179, 7.684, -3.269], [0.0, 6.152, -3.269], [2.179, 7.684, -3.269], [0.0, 10.772, -1.09], [2.179, 3.076, -1.09], [0.0, 4.62, -1.09], [-2.179, 3.076, -1.09], [4.358, 6.152, 1.09], [-2.179, 7.684, 1.09], [0.0, 6.152, 1.09], [2.179, 7.684, 1.09], [0.0, 10.772, 3.269], [2.179, 3.076, 3.269], [0.0, 4.62, 3.269], [-2.179, 3.076, 3.269], [4.358, 6.152, 5.448], [-2.179, 7.684, 5.448], [0.0, 6.152, 5.448], [2.179, 7.684, 5.448], [0.028, 10.719, 7.566], [-0.002, 4.605, 7.613], [-2.168, 9.238, 7.62], [2.201, 9.187, 7.67], [4.305, 6.209, 9.61], [0.002, 6.241, 9.702], [-2.239, 7.757, 9.9], [2.184, 7.742, 9.949], [0.036, 4.371, 11.726], [-0.109, 10.723, 11.762], [-1.278, 6.568, 11.961], [-1.879, 8.911, 12.108], [-1.655, 2.542, 12.19], [0.891, 7.473, 12.963], [0.84, 1.345, 12.976], [-2.445, 4.636, 13.276], [1.923, 4.7, 13.359], [-1.257, 7.634, 13.681], [3.119, 7.589, 13.786], [-0.256, 9.473, 13.946], [4.046, 5.77, 13.988], [-0.247, 3.322, 14.022], [-0.286, 5.742, 14.025], [1.906, 8.823, 14.813], [-2.43, 8.819, 14.833], [-2.433, 6.452, 14.905], [1.925, 6.462, 14.964], [0.99, 10.717, 15.124], [0.988, 4.57, 15.166], [-0.362, 7.64, 15.577], [-0.356, 1.478, 15.627], [2.963, 4.542, 15.922], [-1.416, 4.54, 15.934], [-2.838, 7.653, 16.466], [1.488, 7.668, 16.489], [-3.735, 5.729, 16.777], [0.606, 5.736, 16.801], [0.647, 9.536, 16.747], [0.646, 3.384, 16.76], [-1.557, 6.455, 17.518], [2.801, 6.45, 17.518], [-1.529, 8.809, 17.522], [-1.534, 2.652, 17.532], [-0.663, 10.702, 17.838], [-0.675, 4.544, 17.843], [0.747, 7.643, 18.359], [0.752, 1.486, 18.343], [1.801, 4.551, 18.656], [-2.565, 4.552, 18.652], [-1.168, 7.631, 19.134], [3.197, 7.627, 19.137], [-0.276, 9.535, 19.462], [-0.27, 3.379, 19.46], [-0.273, 11.887, 19.445], [-0.272, 5.73, 19.443], [-2.45, 6.456, 20.222], [1.905, 6.455, 20.227], [-2.448, 8.807, 20.234], [1.909, 8.807, 20.231], [1.016, 10.705, 20.54], [1.016, 4.56, 20.544], [-0.377, 7.627, 21.019], [-0.386, 1.478, 21.025], [2.926, 4.562, 21.338], [-1.431, 4.557, 21.33], [-2.858, 7.629, 21.839], [1.517, 7.627, 21.849], [-3.723, 5.73, 22.142], [0.64, 5.739, 22.162], [0.63, 9.521, 22.154], [0.631, 3.381, 22.154], [-1.55, 6.459, 22.899], [2.83, 6.458, 22.93], [-1.556, 8.806, 22.894], [-1.542, 2.649, 22.914], [-0.653, 10.726, 23.215], [-0.673, 4.548, 23.203]]}, "structure_relaxed_in_r2scan": {"lattice_angstrom": [[4.358, 6.152, 0.0], [-4.358, 6.152, 0.0], [1.92, 3.026, 41.734]], "species": ["Ni", "Ni", "Ni", "Ni", "B", "B", "Ni", "Ni", "Ni", "Ni", "Ni", "Ni", "Ni", "Ni", "B", "B", "Ni", "Ni", "Al", "Al", "Ni", "Ni", "Sb", "Sb", "Sb", "Sb", "Ga", "Ga", "Al", "Al", "Sb", "Sb", "Sb", "Sb", "Ga", "Ga", "Sb", "Al", "Sb", "Al", "Ga", "Sb", "Ga", "Sb", "Sb", "Al", "Sb", "Al", "Ga", "Sb", "Ga", "Sb", "Sb", "Al", "Sb", "Al", "Ga", "Sb", "Ga", "Sb", "Sb", "Sb", "Al", "Al", "Ga", "Ga", "Sb", "Sb", "Sb", "Sb", "Ni", "Ni", "Ni", "Al", "Al", "Ni", "Ni", "B", "B", "Ni", "Ni", "Ni", "Ni", "Ni", "Ni", "Ni", "Ni", "B", "B", "Ni", "Ni", "Ni", "Ni", "B", "B", "Ni", "Ni", "Ni", "Ni", "Ni", "Ni", "Ni", "Ni", "B", "B", "Ni", "Ni", "Ni", "Ni", "B", "B", "Ni", "Ni", "Ni", "Ni", "Ni", "Ni", "Ni", "Ni", "B", "B", "Ni", "Ni", "Ni", "Ni", "B", "B", "Ni", "Ni", "Ni", "Ni", "Ni", "Ni", "Ni", "Ni", "B", "B"], "cartesian_positions_angstrom": [[3.164, 4.597, -18.024], [-1.098, 4.607, -17.961], [-0.12, 7.684, -17.746], [-0.096, 1.532, -17.721], [-3.106, 4.604, -17.235], [1.198, 4.6, -17.185], [-2.175, 6.495, -16.99], [2.202, 8.868, -16.974], [2.155, 6.502, -16.948], [-2.208, 8.868, -16.888], [0.015, 9.516, -16.142], [-0.026, 11.947, -16.13], [-0.038, 5.872, -16.042], [-0.026, 3.334, -15.996], [-0.934, 7.658, -15.892], [-0.944, 1.519, -15.9], [-2.208, 4.636, -15.37], [2.083, 4.672, -15.311], [-3.215, 7.545, -15.03], [1.177, 7.726, -15.018], [-1.345, 8.698, -14.276], [3.244, 6.783, -14.143], [-0.099, 4.632, -13.908], [0.147, 10.688, -13.866], [2.015, 7.752, -12.137], [-2.104, 7.774, -12.072], [-0.018, 0.273, -11.867], [-0.05, 6.175, -11.695], [2.162, 9.254, -9.881], [-2.12, 9.254, -9.842], [0.012, 10.854, -9.83], [0.014, 4.549, -9.674], [2.166, 7.705, -7.675], [-2.167, 7.706, -7.652], [0.002, 0.02, -7.619], [-0.003, 6.167, -7.581], [0.0, 10.772, -5.448], [2.179, 3.076, -5.448], [0.0, 4.62, -5.448], [-2.179, 3.076, -5.448], [4.358, 6.152, -3.269], [-2.179, 7.684, -3.269], [0.0, 6.152, -3.269], [2.179, 7.684, -3.269], [0.0, 10.772, -1.09], [2.179, 3.076, -1.09], [0.0, 4.62, -1.09], [-2.179, 3.076, -1.09], [4.358, 6.152, 1.09], [-2.179, 7.684, 1.09], [0.0, 6.152, 1.09], [2.179, 7.684, 1.09], [0.0, 10.772, 3.269], [2.179, 3.076, 3.269], [0.0, 4.62, 3.269], [-2.179, 3.076, 3.269], [4.358, 6.152, 5.448], [-2.179, 7.684, 5.448], [0.0, 6.152, 5.448], [2.179, 7.684, 5.448], [0.018, 10.741, 7.572], [-0.006, 4.631, 7.636], [-2.174, 9.246, 7.628], [2.197, 9.205, 7.67], [4.284, 6.238, 9.614], [-0.027, 6.279, 9.722], [-2.267, 7.752, 9.883], [2.157, 7.752, 9.935], [0.015, 4.366, 11.73], [-0.181, 10.774, 11.776], [-1.27, 6.564, 11.952], [-1.88, 8.901, 12.103], [-1.622, 2.501, 12.195], [0.899, 7.452, 12.948], [0.855, 1.325, 12.971], [-2.473, 4.641, 13.251], [1.909, 4.726, 13.318], [-1.236, 7.626, 13.677], [3.143, 7.589, 13.807], [-0.237, 9.453, 13.927], [4.045, 5.772, 14.013], [-0.233, 3.307, 14.04], [-0.29, 5.736, 14.039], [1.912, 8.815, 14.815], [-2.409, 8.816, 14.821], [-2.428, 6.448, 14.9], [1.926, 6.459, 14.96], [0.977, 10.702, 15.108], [0.994, 4.562, 15.14], [-0.35, 7.639, 15.588], [-0.35, 1.478, 15.649], [2.971, 4.544, 15.913], [-1.427, 4.54, 15.938], [-2.821, 7.655, 16.459], [1.5, 7.666, 16.491], [-3.723, 5.722, 16.762], [0.608, 5.732, 16.777], [0.654, 9.533, 16.738], [0.652, 3.382, 16.734], [-1.549, 6.458, 17.51], [2.809, 6.45, 17.51], [-1.52, 8.812, 17.508], [-1.526, 2.654, 17.522], [-0.652, 10.702, 17.827], [-0.658, 4.542, 17.837], [0.758, 7.641, 18.359], [0.758, 1.485, 18.339], [1.797, 4.55, 18.63], [-2.563, 4.549, 18.63], [-1.168, 7.633, 19.129], [3.192, 7.626, 19.131], [-0.277, 9.534, 19.446], [-0.27, 3.378, 19.446], [-0.274, 11.884, 19.432], [-0.272, 5.73, 19.426], [-2.45, 6.455, 20.204], [1.904, 6.455, 20.219], [-2.451, 8.806, 20.218], [1.907, 8.802, 20.223], [1.015, 10.701, 20.519], [1.01, 4.563, 20.524], [-0.384, 7.625, 21.023], [-0.385, 1.477, 21.019], [2.929, 4.561, 21.312], [-1.425, 4.557, 21.304], [-2.842, 7.629, 21.813], [1.518, 7.627, 21.837], [-3.72, 5.731, 22.116], [0.642, 5.74, 22.148], [0.631, 9.521, 22.138], [0.634, 3.382, 22.132], [-1.556, 6.458, 22.896], [2.835, 6.456, 22.91], [-1.562, 8.803, 22.89], [-1.536, 2.647, 22.891], [-0.644, 10.724, 23.185], [-0.665, 4.556, 23.177]]}}, {"contact_face": "(100)", "contact_strains_percent": [0.2, -6.1], "area_angstrom2": 80.4, "formula": "Al21B33Ga18Ni102Sb40", "electron_barrier_eV": 0.42, "hole_barrier_eV": 0.43, "interface_energy_J_per_m2": 0.88, "k_mesh": [4, 4, 1], "largest_force_eV_per_angstrom": 0.057, "relaxation_settled": true, "thickest_mixed_layer_angstrom": 1.8, "contact_atoms": 135, "contact_atoms_over_3.6_angstrom_from_the_semiconductors": 83, "structure_from_the_learned_potential": {"lattice_angstrom": [[4.358, 6.152, 0.0], [-8.716, 6.152, 0.0], [-3.06, -0.186, 43.081]], "species": ["B", "B", "B", "Ni", "Ni", "Ni", "Ni", "Ni", "Ni", "Ni", "Ni", "Ni", "Ni", "Ni", "Ni", "B", "B", "B", "B", "Ni", "Ni", "Ni", "Ni", "Ni", "B", "B", "Ni", "Ni", "Ni", "Ni", "Ni", "Ni", "Ni", "Al", "Al", "Sb", "Al", "Ni", "Sb", "Sb", "Sb", "Sb", "Ga", "Sb", "Sb", "Ga", "Ga", "Al", "Sb", "Sb", "Al", "Al", "Sb", "Sb", "Sb", "Ga", "Ga", "Sb", "Ga", "Sb", "Al", "Sb", "Al", "Sb", "Al", "Ga", "Sb", "Ga", "Sb", "Ga", "Sb", "Sb", "Al", "Sb", "Al", "Sb", "Al", "Ga", "Sb", "Ga", "Sb", "Ga", "Sb", "Sb", "Al", "Sb", "Al", "Sb", "Al", "Ga", "Sb", "Ga", "Sb", "Ga", "Sb", "Sb", "Sb", "Al", "Al", "Sb", "Al", "Ga", "Ga", "Sb", "Ga", "Sb", "Sb", "Sb", "Sb", "Sb", "Ni", "Ni", "Ni", "Ni", "Al", "Ni", "Al", "Ni", "Al", "B", "B", "Ni", "Ni", "Ni", "B", "Ni", "Ni", "Ni", "Ni", "Ni", "Ni", "Ni", "Ni", "B", "B", "B", "Ni", "Ni", "Ni", "Ni", "Ni", "Ni", "B", "B", "B", "Ni", "Ni", "Ni", "Ni", "Ni", "Ni", "Ni", "Ni", "Ni", "Ni", "Ni", "Ni", "B", "B", "B", "Ni", "Ni", "Ni", "Ni", "Ni", "Ni", "B", "B", "B", "Ni", "Ni", "Ni", "Ni", "Ni", "Ni", "Ni", "Ni", "Ni", "Ni", "Ni", "Ni", "B", "B", "B", "Ni", "Ni", "Ni", "Ni", "Ni", "Ni", "B", "B", "B", "Ni", "Ni", "Ni", "Ni", "Ni", "Ni", "Ni", "Ni", "Ni", "Ni", "Ni", "Ni", "B", "B", "B", "Ni", "Ni", "Ni", "Ni", "Ni", "Ni"], "cartesian_positions_angstrom": [[-1.227, 7.072, -18.782], [0.352, 2.734, -18.801], [-2.707, 11.099, -18.793], [-4.765, 11.267, -18.629], [-3.382, 7.165, -18.538], [0.333, 8.482, -18.444], [1.7, 4.328, -18.466], [-5.628, 6.392, -18.398], [-1.688, 3.059, -18.356], [-1.868, 5.396, -17.957], [-3.364, 9.4, -17.888], [0.332, 6.172, -17.801], [-0.282, 1.121, -17.715], [-5.499, 4.11, -17.708], [-6.908, 8.376, -17.387], [-0.205, 4.192, -17.47], [-4.916, 8.029, -17.399], [-3.354, 3.907, -17.411], [2.526, 5.831, -17.29], [-1.579, 7.75, -16.894], [1.928, 7.707, -16.686], [-7.45, 5.295, -16.704], [-3.905, 5.653, -16.633], [-5.314, 10.081, -16.574], [-2.204, 9.538, -16.232], [-7.801, 7.145, -16.039], [1.224, 4.734, -16.03], [-5.846, 6.821, -15.908], [-1.933, 4.172, -15.958], [-0.129, 2.641, -15.824], [-3.861, 8.263, -15.772], [-4.241, 3.113, -15.772], [3.544, 6.282, -15.548], [0.157, 6.845, -15.487], [-6.546, 8.798, -14.85], [-2.484, 6.431, -14.781], [-2.172, 2.308, -14.486], [-1.984, 8.957, -14.345], [-5.128, 4.999, -14.311], [-4.129, 10.46, -14.297], [-0.098, 4.438, -13.926], [-6.562, 7.859, -12.185], [-8.621, 6.123, -12.069], [2.189, 7.562, -11.987], [-2.119, 7.88, -11.979], [-4.357, 6.344, -11.935], [-0.075, 6.191, -11.719], [-6.524, 9.229, -9.873], [-4.338, 4.667, -9.851], [-4.345, 10.784, -9.839], [-2.205, 3.056, -9.845], [-2.154, 9.302, -9.741], [-0.014, 4.548, -9.686], [-6.524, 7.702, -7.667], [2.168, 7.697, -7.642], [-4.357, 12.32, -7.64], [-4.348, 6.16, -7.63], [-2.171, 7.7, -7.618], [-0.003, 6.169, -7.585], [-4.358, 4.62, -5.448], [-2.179, 9.228, -5.448], [-4.358, 10.772, -5.448], [2.179, 3.076, -5.448], [0.0, 4.62, -5.448], [-2.179, 3.076, -5.448], [-4.358, 6.152, -3.269], [-2.179, 7.684, -3.269], [4.358, 6.152, -3.269], [-6.537, 7.684, -3.269], [0.0, 6.152, -3.269], [2.179, 7.684, -3.269], [-4.358, 4.62, -1.09], [-2.179, 9.228, -1.09], [-4.358, 10.772, -1.09], [2.179, 3.076, -1.09], [0.0, 4.62, -1.09], [-2.179, 3.076, -1.09], [-4.358, 6.152, 1.09], [-2.179, 7.684, 1.09], [4.358, 6.152, 1.09], [-6.537, 7.684, 1.09], [0.0, 6.152, 1.09], [2.179, 7.684, 1.09], [-4.358, 4.62, 3.269], [-2.179, 9.228, 3.269], [-4.358, 10.772, 3.269], [2.179, 3.076, 3.269], [0.0, 4.62, 3.269], [-2.179, 3.076, 3.269], [-4.358, 6.152, 5.448], [-2.179, 7.684, 5.448], [4.358, 6.152, 5.448], [-6.537, 7.684, 5.448], [0.0, 6.152, 5.448], [2.179, 7.684, 5.448], [-0.017, 4.512, 7.5], [-4.32, 10.756, 7.59], [-2.228, 3.043, 7.646], [-6.491, 9.209, 7.659], [-4.384, 4.626, 7.657], [-2.189, 9.159, 7.705], [-0.086, 6.164, 9.52], [-8.658, 6.218, 9.697], [2.114, 7.616, 9.861], [-4.363, 6.15, 9.876], [-6.541, 7.876, 10.021], [-2.14, 7.791, 10.122], [-0.187, 4.254, 11.431], [-4.811, 3.978, 11.508], [-4.217, 10.491, 11.657], [-4.489, 7.826, 11.734], [-2.442, 3.03, 11.821], [-2.97, 5.859, 12.09], [2.271, 3.243, 12.1], [2.397, 6.924, 12.784], [0.273, 2.357, 13.074], [-0.886, 6.722, 13.097], [-2.309, 10.723, 13.12], [-6.338, 7.09, 13.414], [-4.079, 6.8, 13.429], [2.913, 4.706, 13.474], [0.958, 5.039, 13.519], [-2.736, 8.244, 13.49], [-1.416, 4.26, 13.678], [-2.775, 2.751, 13.719], [-0.416, 9.064, 13.719], [-8.597, 6.15, 13.721], [-4.877, 5.271, 14.435], [-4.234, 10.007, 14.495], [0.841, 7.223, 14.684], [-6.514, 9.254, 14.57], [-2.662, 6.037, 14.659], [-1.301, 1.916, 14.787], [-2.073, 9.711, 14.824], [0.723, 1.661, 14.921], [-0.534, 5.591, 15.018], [-4.562, 7.557, 15.243], [2.684, 5.461, 15.335], [-3.06, 3.511, 15.463], [0.125, 3.647, 15.614], [-1.298, 7.682, 15.627], [-7.061, 5.496, 15.58], [-5.197, 9.311, 16.135], [2.11, 7.193, 16.308], [-3.745, 5.279, 16.179], [-5.233, 3.812, 16.414], [-6.686, 7.839, 16.475], [0.602, 5.834, 16.638], [-3.103, 9.136, 16.454], [-0.16, 0.852, 16.56], [-1.625, 5.055, 16.62], [-4.485, 10.898, 17.253], [-1.554, 2.708, 17.286], [-3.04, 6.871, 17.235], [2.0, 3.967, 17.256], [0.539, 8.146, 17.264], [-5.265, 6.077, 17.239], [-1.552, 8.388, 17.57], [-7.319, 6.19, 17.55], [-0.062, 4.143, 17.587], [-4.922, 8.585, 18.049], [2.366, 6.541, 18.157], [-3.502, 4.516, 18.072], [-2.329, 10.573, 18.358], [0.568, 2.384, 18.403], [-0.922, 6.592, 18.431], [2.997, 4.714, 18.864], [-2.83, 2.724, 18.882], [-4.275, 6.799, 18.865], [-0.555, 9.049, 19.223], [-6.36, 6.986, 19.186], [0.892, 4.952, 19.186], [-2.782, 8.266, 19.193], [-8.569, 6.202, 19.187], [-1.336, 4.198, 19.168], [-6.399, 9.276, 19.977], [0.857, 7.254, 19.994], [-4.964, 5.198, 19.965], [-4.178, 10.068, 19.95], [-1.282, 1.896, 19.956], [-2.737, 5.982, 19.952], [-2.101, 9.88, 20.273], [0.828, 1.656, 20.282], [-0.629, 5.781, 20.287], [-4.527, 7.508, 20.783], [2.734, 5.459, 20.756], [-3.083, 3.473, 20.761], [-7.094, 5.504, 21.104], [0.176, 3.475, 21.047], [-1.286, 7.56, 21.109], [-5.147, 9.318, 21.561], [2.107, 7.258, 21.566], [-3.722, 5.277, 21.561], [-5.214, 3.746, 21.879], [-6.67, 7.816, 21.917], [0.616, 5.797, 21.918], [-3.073, 9.12, 21.889], [-0.179, 0.909, 21.858], [-1.614, 5.064, 21.899], [-4.508, 10.936, 22.701], [-1.598, 2.756, 22.596], [-3.018, 6.832, 22.72], [2.013, 3.934, 22.63], [0.55, 8.096, 22.672], [-5.24, 6.023, 22.681], [-1.515, 8.327, 23.013], [-7.412, 6.22, 22.997], [-0.102, 4.153, 22.925], [-4.879, 8.574, 23.436], [2.379, 6.601, 23.466], [-3.412, 4.4, 23.396], [-2.356, 10.57, 23.77], [0.442, 2.362, 23.795], [-0.871, 6.541, 23.865]]}, "structure_relaxed_in_r2scan": {"lattice_angstrom": [[4.358, 6.152, 0.0], [-8.716, 6.152, 0.0], [-3.063, -0.173, 43.038]], "species": ["B", "B", "B", "Ni", "Ni", "Ni", "Ni", "Ni", "Ni", "Ni", "Ni", "Ni", "Ni", "Ni", "Ni", "B", "B", "B", "B", "Ni", "Ni", "Ni", "Ni", "Ni", "B", "B", "Ni", "Ni", "Ni", "Ni", "Ni", "Ni", "Ni", "Al", "Al", "Sb", "Al", "Ni", "Sb", "Sb", "Sb", "Sb", "Ga", "Sb", "Sb", "Ga", "Ga", "Al", "Sb", "Sb", "Al", "Al", "Sb", "Sb", "Sb", "Ga", "Ga", "Sb", "Ga", "Sb", "Al", "Sb", "Al", "Sb", "Al", "Ga", "Sb", "Ga", "Sb", "Ga", "Sb", "Sb", "Al", "Sb", "Al", "Sb", "Al", "Ga", "Sb", "Ga", "Sb", "Ga", "Sb", "Sb", "Al", "Sb", "Al", "Sb", "Al", "Ga", "Sb", "Ga", "Sb", "Ga", "Sb", "Sb", "Sb", "Al", "Al", "Sb", "Al", "Ga", "Ga", "Sb", "Ga", "Sb", "Sb", "Sb", "Sb", "Sb", "Ni", "Ni", "Ni", "Ni", "Al", "Ni", "Al", "Ni", "Al", "B", "B", "Ni", "Ni", "Ni", "B", "Ni", "Ni", "Ni", "Ni", "Ni", "Ni", "Ni", "Ni", "B", "B", "B", "Ni", "Ni", "Ni", "Ni", "Ni", "Ni", "B", "B", "B", "Ni", "Ni", "Ni", "Ni", "Ni", "Ni", "Ni", "Ni", "Ni", "Ni", "Ni", "Ni", "B", "B", "B", "Ni", "Ni", "Ni", "Ni", "Ni", "Ni", "B", "B", "B", "Ni", "Ni", "Ni", "Ni", "Ni", "Ni", "Ni", "Ni", "Ni", "Ni", "Ni", "Ni", "B", "B", "B", "Ni", "Ni", "Ni", "Ni", "Ni", "Ni", "B", "B", "B", "Ni", "Ni", "Ni", "Ni", "Ni", "Ni", "Ni", "Ni", "Ni", "Ni", "Ni", "Ni", "B", "B", "B", "Ni", "Ni", "Ni", "Ni", "Ni", "Ni"], "cartesian_positions_angstrom": [[-1.222, 7.059, -18.758], [0.337, 2.752, -18.794], [-2.702, 11.088, -18.778], [-4.768, 11.261, -18.601], [-3.372, 7.165, -18.525], [0.326, 8.48, -18.438], [1.697, 4.33, -18.449], [-5.622, 6.388, -18.403], [-1.701, 3.055, -18.356], [-1.862, 5.401, -17.908], [-3.36, 9.398, -17.864], [0.332, 6.194, -17.76], [-0.299, 1.126, -17.727], [-5.504, 4.102, -17.701], [-6.916, 8.355, -17.419], [-0.207, 4.216, -17.459], [-4.907, 8.03, -17.386], [-3.338, 3.882, -17.39], [2.507, 5.836, -17.289], [-1.582, 7.746, -16.858], [1.919, 7.714, -16.673], [-7.461, 5.293, -16.671], [-3.932, 5.638, -16.669], [-5.348, 10.061, -16.572], [-2.202, 9.533, -16.21], [-7.812, 7.158, -16.037], [1.198, 4.74, -16.01], [-5.85, 6.846, -15.916], [-1.952, 4.196, -15.904], [-0.146, 2.653, -15.863], [-3.876, 8.289, -15.743], [-4.228, 3.11, -15.76], [3.54, 6.283, -15.563], [0.146, 6.848, -15.428], [-6.595, 8.807, -14.837], [-2.539, 6.426, -14.782], [-2.14, 2.299, -14.47], [-1.956, 8.912, -14.338], [-5.197, 5.005, -14.33], [-4.117, 10.471, -14.309], [-0.132, 4.398, -13.899], [-6.535, 7.842, -12.199], [-8.614, 6.124, -12.072], [2.188, 7.554, -11.975], [-2.09, 7.898, -11.97], [-4.315, 6.336, -11.977], [-0.082, 6.197, -11.732], [-6.515, 9.22, -9.878], [-4.323, 4.684, -9.851], [-4.338, 10.789, -9.835], [-2.201, 3.052, -9.838], [-2.136, 9.308, -9.73], [-0.004, 4.551, -9.702], [-6.516, 7.694, -7.665], [2.174, 7.687, -7.637], [-4.352, 12.314, -7.642], [-4.336, 6.156, -7.633], [-2.161, 7.697, -7.615], [0.002, 6.157, -7.594], [-4.358, 4.62, -5.448], [-2.179, 9.228, -5.448], [-4.358, 10.772, -5.448], [2.179, 3.076, -5.448], [0.0, 4.62, -5.448], [-2.179, 3.076, -5.448], [-4.358, 6.152, -3.269], [-2.179, 7.684, -3.269], [4.358, 6.152, -3.269], [-6.537, 7.684, -3.269], [0.0, 6.152, -3.269], [2.179, 7.684, -3.269], [-4.358, 4.62, -1.09], [-2.179, 9.228, -1.09], [-4.358, 10.772, -1.09], [2.179, 3.076, -1.09], [0.0, 4.62, -1.09], [-2.179, 3.076, -1.09], [-4.358, 6.152, 1.09], [-2.179, 7.684, 1.09], [4.358, 6.152, 1.09], [-6.537, 7.684, 1.09], [0.0, 6.152, 1.09], [2.179, 7.684, 1.09], [-4.358, 4.62, 3.269], [-2.179, 9.228, 3.269], [-4.358, 10.772, 3.269], [2.179, 3.076, 3.269], [0.0, 4.62, 3.269], [-2.179, 3.076, 3.269], [-4.358, 6.152, 5.448], [-2.179, 7.684, 5.448], [4.358, 6.152, 5.448], [-6.537, 7.684, 5.448], [0.0, 6.152, 5.448], [2.179, 7.684, 5.448], [-0.016, 4.53, 7.512], [-4.32, 10.776, 7.6], [-2.226, 3.042, 7.654], [-6.49, 9.214, 7.676], [-4.375, 4.649, 7.678], [-2.184, 9.171, 7.696], [-0.081, 6.154, 9.561], [-8.658, 6.194, 9.746], [2.122, 7.612, 9.863], [-4.337, 6.108, 9.937], [-6.55, 7.868, 10.038], [-2.143, 7.797, 10.094], [-0.226, 4.24, 11.45], [-4.882, 3.94, 11.506], [-4.219, 10.452, 11.668], [-4.478, 7.799, 11.683], [-2.481, 3.038, 11.814], [-2.984, 5.803, 12.132], [2.256, 3.239, 12.102], [2.388, 6.918, 12.802], [0.288, 2.361, 13.099], [-0.894, 6.72, 13.092], [-2.318, 10.722, 13.138], [-6.325, 7.101, 13.435], [-4.085, 6.801, 13.438], [2.926, 4.714, 13.46], [0.957, 5.032, 13.523], [-2.751, 8.242, 13.489], [-1.422, 4.256, 13.693], [-2.784, 2.761, 13.72], [-0.422, 9.05, 13.736], [-8.59, 6.151, 13.718], [-4.864, 5.255, 14.438], [-4.238, 10.014, 14.508], [0.842, 7.221, 14.688], [-6.504, 9.276, 14.587], [-2.668, 6.055, 14.674], [-1.306, 1.919, 14.794], [-2.064, 9.714, 14.831], [0.728, 1.643, 14.924], [-0.524, 5.588, 15.013], [-4.546, 7.557, 15.27], [2.681, 5.478, 15.34], [-3.061, 3.501, 15.471], [0.133, 3.628, 15.63], [-1.294, 7.688, 15.638], [-7.053, 5.507, 15.591], [-5.189, 9.312, 16.151], [2.103, 7.207, 16.316], [-3.747, 5.276, 16.193], [-5.235, 3.82, 16.431], [-6.68, 7.837, 16.465], [0.602, 5.827, 16.636], [-3.102, 9.144, 16.455], [-0.156, 0.851, 16.555], [-1.627, 5.057, 16.609], [-4.488, 10.907, 17.249], [-1.546, 2.71, 17.287], [-3.039, 6.874, 17.236], [2.002, 3.962, 17.253], [0.543, 8.146, 17.271], [-5.262, 6.084, 17.246], [-1.556, 8.382, 17.573], [-7.32, 6.202, 17.557], [-0.064, 4.146, 17.595], [-4.923, 8.595, 18.062], [2.369, 6.556, 18.158], [-3.498, 4.516, 18.077], [-2.338, 10.581, 18.355], [0.572, 2.38, 18.388], [-0.921, 6.584, 18.414], [2.999, 4.71, 18.862], [-2.825, 2.717, 18.878], [-4.271, 6.797, 18.866], [-0.559, 9.054, 19.209], [-6.362, 6.99, 19.183], [0.895, 4.964, 19.171], [-2.785, 8.271, 19.186], [-8.574, 6.207, 19.18], [-1.336, 4.204, 19.159], [-6.406, 9.281, 19.973], [0.854, 7.263, 19.988], [-4.964, 5.2, 19.96], [-4.184, 10.072, 19.952], [-1.281, 1.908, 19.963], [-2.739, 5.986, 19.954], [-2.098, 9.872, 20.266], [0.825, 1.654, 20.275], [-0.628, 5.778, 20.276], [-4.531, 7.508, 20.785], [2.731, 5.456, 20.762], [-3.086, 3.469, 20.759], [-7.089, 5.504, 21.08], [0.175, 3.489, 21.028], [-1.288, 7.572, 21.082], [-5.156, 9.319, 21.549], [2.102, 7.268, 21.55], [-3.729, 5.286, 21.548], [-5.214, 3.75, 21.868], [-6.671, 7.822, 21.904], [0.614, 5.799, 21.896], [-3.07, 9.119, 21.875], [-0.18, 0.902, 21.845], [-1.619, 5.065, 21.881], [-4.496, 10.926, 22.682], [-1.592, 2.758, 22.582], [-3.019, 6.837, 22.702], [2.015, 3.94, 22.621], [0.555, 8.095, 22.65], [-5.24, 6.03, 22.668], [-1.511, 8.324, 22.987], [-7.408, 6.226, 22.973], [-0.103, 4.167, 22.904], [-4.877, 8.585, 23.434], [2.378, 6.602, 23.451], [-3.423, 4.425, 23.391], [-2.346, 10.581, 23.755], [0.447, 2.379, 23.764], [-0.882, 6.526, 23.817]]}}], "notes_on_the_results": {"notes": ["in 1 of its 3 cells the two crystals have mixed, so the interface isn't abrupt: the barrier there is that of the mixed layer found, and not of the contact's own crystal and face, and the interface energy includes the heat of that reaction, as far as this thin cell and short search let it go", "the search could add or remove atoms at the chemical potentials given, as if from a reservoir, and the interface energy includes what that gained; had the two crystals been their only source, with pure elements left over or the alloy's proportions shifted, the same cells would give 0.87 J/m², or less if those elements reacted in turn"]}, "run_times": ["structure search with the learned potential PET-MAD, 4 runs (137 to 214 atoms): 946 to 1,944 s each on 16 vCPUs (AMD EPYC).", "r²SCAN relaxation in our DFT code, 3 runs (137 to 214 atoms): 138 to 362 s each on 16 vCPUs (AMD EPYC).", "r²SCAN single point in our DFT code (186 atoms): 1,149 s on 60 vCPUs (AMD EPYC).", "r²SCAN single point in our DFT code (137 atoms): 260 s on 16 vCPUs (AMD EPYC).", "r²SCAN single point in our DFT code (214 atoms): 463 s on 60 vCPUs (AMD EPYC)."]}